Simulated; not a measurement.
{"material": "amorphous Si₁O₁.₄₅N₀.₃₆ on SiGe", "family": "amorphous insulators on silicon, germanium and other cubic channels", "design": {"channel": "SiGe", "host": "Si", "guest": "Si", "share": 0.3, "nitrogen": 0.2}, "what": "one periodic stack of amorphous Si₁O₁.₄₅N₀.₃₆ and SiGe(001), with two interfaces", "formula": "Ge44N20O84Si93", "method": "A stack is periodic, with two abrupt interfaces on SiGe(001), and has no native oxide, interlayer, hydrogen or fixed charge. The insulator has just enough extra anions to take the electrons of the faces' cut bonds. The channel is an unstrained, ordered cell of eight atoms, and not a random alloy. The insulator was melted and quenched between the faces by the learned potential PET-MAD, with every mass set to 25 u, under restraints that keep the channel whole, its back bonds free of anions, the anions apart and the film unpolarised. Then r²SCAN relaxed it for up to about eight steps at one k-point, with the channel's inner planes held, and lined up the two sides by the potentials at their atoms. The insulator's edges are medians over 6 cells of the glass alone, which PET-MAD quenched and r²SCAN relaxed. They are from PBE0 with 1/ε∞ of exact exchange, in one snapshot of PET-MAD's zero-point and 300 K vibrations. The channel's edges are HSE06's at r²SCAN's lattice, with the valence edge raised as spin–orbit coupling raises r²SCAN's. The code is our DFT code, but for the channel's lattice and spin–orbit shift and the glass's ε∞, which are VASP's.", "check_against_measurements": {"summary": "This method failed its check, against internal photoemission from one group on 12 channels and photoemission from seven groups on silicon. Between channels, a change in the insulator's conduction edge over the channel's valence edge was 0.68 eV off (root mean square), where 0.5 was allowed and predicting no change gives 0.70. A change of insulator was 0.69 eV off for electrons, against 0.64, and 0.87 for holes, against 0.92. Without silica, both were about twice as far off as predicting no change. Against internal photoemission, the conduction edges of insulators other than silica lay 0.5 eV too low on silicon, on average, and 0.5 eV too high on germanium. Barriers for holes were 0.7 eV too high on average, and Al₂O₃'s and HfO₂'s on silicon 0.9 to 2.3 eV too high. Nine of the alloy channels weren't compared, SiGe among them. The channel's gap, which the barrier for electrons subtracts, is unchecked, as are the density, the permittivity and the bonds.", "properties": {}}, "caveats": ["The potential feels no long-range field, and it sets where the ions near the interface end up, and so the interface's dipole. Melting eight pairs again in r²SCAN moved their mean barriers by up to 0.7 eV, and the standard errors leave that out.", "A stack has a gap if r²SCAN gives it over 0.3 eV at its one k-point. The others are averaged in, and the mean is unsound if they are the majority.", "By our own rule, a cell is partly crystallised if its cations' strongest Bragg peak is over half a perfect crystal's. Glassy ones have 0.15 to 0.4 of it, and some lie between.", "The hybrid's gaps of these glasses can miss those of real films by about 2 eV either way. Silica's is 9.9 eV against a measured 8.9 (Afanas'ev and Stesmans, 2000)."], "this_stack": {"electron_barrier_ev": null, "hole_barrier_ev": null, "r2scan_gap_at_one_k_point_ev": 0.013}, "mean_of_all_stacks": {"electron_barrier_ev": null, "hole_barrier_ev": null, "percent_with_a_gap": 40.0}, "partly_crystallised": false, "strongest_bragg_peak_of_the_cations": 0.212, "mean_atom_of_the_channel_faces": {"bonds_to_insulator_anions": 1.75, "bonds_to_insulator_cations": 0.125, "bonds_along_the_face": 0.125, "share_with_under_four_bonds": 0.0}, "largest_force_left_ev_angstrom": 0.094, "quench_ps": 13.8, "structure_from_learned_potential": {"lattice_angstrom": [[11.106, 0.0, 0.0], [0.0, 11.106, 0.0], [0.0, 0.0, 32.374]], "sites_fractional": [["Si", 0.0057, 0.0223, 0.4186], ["Ge", 0.2362, 0.2097, 0.434], ["Si", 0.9768, 0.4889, 0.4418], ["Ge", 0.255, 0.7681, 0.4198], ["Si", 0.4618, 0.9721, 0.4282], ["Ge", 0.7602, 0.2839, 0.4316], ["Si", 0.5201, 0.5366, 0.4363], ["Ge", 0.7416, 0.7444, 0.4259], ["Si", 0.1212, 0.3792, 0.3966], ["Ge", 0.3785, 0.1212, 0.3846], ["Si", 0.1168, 0.8812, 0.38], ["Ge", 0.3845, 0.6271, 0.3863], ["Si", 0.6189, 0.3924, 0.3899], ["Ge", 0.8685, 0.1435, 0.3837], ["Si", 0.6137, 0.8787, 0.3865], ["Ge", 0.8875, 0.6199, 0.3887], ["Si", 0.0085, 0.2592, 0.345], ["Ge", 0.2479, 0.0039, 0.3405], ["Si", 0.0004, 0.7466, 0.3424], ["Ge", 0.2461, 0.4965, 0.3475], ["Si", 0.5053, 0.2557, 0.3458], ["Ge", 0.7444, 0.0039, 0.3443], ["Si", 0.5053, 0.7502, 0.3422], ["Ge", 0.7477, 0.5051, 0.3443], ["Si", 0.1223, 0.125, 0.3002], ["Ge", 0.3778, 0.375, 0.3002], ["Si", 0.1223, 0.625, 0.3002], ["Ge", 0.3778, 0.875, 0.3002], ["Si", 0.6223, 0.125, 0.3002], ["Ge", 0.8778, 0.375, 0.3002], ["Si", 0.6223, 0.625, 0.3002], ["Ge", 0.8778, 0.875, 0.3002], ["Si", 0.0027, 0.0, 0.2573], ["Ge", 0.2472, 0.25, 0.2573], ["Si", 0.0027, 0.5, 0.2573], ["Ge", 0.2472, 0.75, 0.2573], ["Si", 0.5027, 0.0, 0.2573], ["Ge", 0.7472, 0.25, 0.2573], ["Si", 0.5027, 0.5, 0.2573], ["Ge", 0.7472, 0.75, 0.2573], ["Si", 0.1223, 0.375, 0.2144], ["Ge", 0.3778, 0.125, 0.2144], ["Si", 0.1223, 0.875, 0.2144], ["Ge", 0.3778, 0.625, 0.2144], ["Si", 0.6223, 0.375, 0.2144], ["Ge", 0.8778, 0.125, 0.2144], ["Si", 0.6223, 0.875, 0.2144], ["Ge", 0.8778, 0.625, 0.2144], ["Si", 0.0027, 0.25, 0.1715], ["Ge", 0.2472, 0.0, 0.1715], ["Si", 0.0027, 0.75, 0.1715], ["Ge", 0.2472, 0.5, 0.1715], ["Si", 0.5027, 0.25, 0.1715], ["Ge", 0.7472, 0.0, 0.1715], ["Si", 0.5027, 0.75, 0.1715], ["Ge", 0.7472, 0.5, 0.1715], ["Si", 0.1223, 0.125, 0.1286], ["Ge", 0.3778, 0.375, 0.1286], ["Si", 0.1223, 0.625, 0.1286], ["Ge", 0.3778, 0.875, 0.1286], ["Si", 0.6223, 0.125, 0.1286], ["Ge", 0.8778, 0.375, 0.1286], ["Si", 0.6223, 0.625, 0.1286], ["Ge", 0.8778, 0.875, 0.1286], ["Si", 0.0031, 0.9976, 0.0848], ["Ge", 0.2574, 0.2416, 0.0855], ["Si", 0.0, 0.4982, 0.0877], ["Ge", 0.2553, 0.75, 0.0842], ["Si", 0.499, 0.9996, 0.084], ["Ge", 0.7533, 0.2437, 0.0848], ["Si", 0.5038, 0.4973, 0.0867], ["Ge", 0.756, 0.7444, 0.0874], ["Si", 0.1185, 0.3649, 0.0501], ["Ge", 0.3846, 0.1287, 0.0355], ["Si", 0.1296, 0.8787, 0.0424], ["Ge", 0.391, 0.6211, 0.0402], ["Si", 0.6222, 0.3707, 0.0458], ["Ge", 0.8765, 0.1118, 0.0388], ["Si", 0.6271, 0.8653, 0.0469], ["Ge", 0.8806, 0.6186, 0.0427], ["Si", 0.02, 0.2364, 0.0029], ["Ge", 0.2242, 0.0255, 0.9929], ["Si", 0.0383, 0.7224, 0.0054], ["Ge", 0.2294, 0.5005, 0.0085], ["Si", 0.5445, 0.2319, 0.9964], ["Ge", 0.7279, 0.9888, 0.9958], ["Si", 0.5581, 0.7087, 0.0027], ["Ge", 0.7073, 0.5273, 0.0041], ["O", 0.5881, 0.3129, 0.6728], ["Si", 0.8953, 0.3911, 0.7656], ["O", 0.2007, 0.1043, 0.8803], ["Si", 0.6756, 0.8419, 0.9384], ["Si", 0.2244, 0.9698, 0.895], ["Si", 0.1, 0.5365, 0.5311], ["O", 0.0858, 0.4859, 0.6601], ["N", 0.2337, 0.5931, 0.508], ["N", 0.3511, 0.4382, 0.9832], ["O", 0.2923, 0.8241, 0.7052], ["O", 0.5042, 0.8805, 0.7386], ["N", 0.9797, 0.2583, 0.6715], ["N", 0.31, 0.7832, 0.5896], ["O", 0.2021, 0.3048, 0.6913], ["O", 0.7214, 0.0193, 0.4916], ["Si", 0.2665, 0.3998, 0.8077], ["O", 0.0172, 0.5057, 0.8605], ["N", 0.0259, 0.5749, 0.483], ["Si", 0.6478, 0.4286, 0.6523], ["O", 0.8311, 0.7727, 0.7567], ["O", 0.2317, 0.391, 0.6043], ["O", 0.5608, 0.1594, 0.617], ["N", 0.871, 0.4639, 0.5754], ["Si", 0.8281, 0.9259, 0.4893], ["Si", 0.3969, 0.8106, 0.8366], ["O", 0.8231, 0.2863, 0.7368], ["Si", 0.911, 0.4075, 0.854], ["O", 0.9682, 0.8537, 0.8177], ["O", 0.2602, 0.9628, 0.9444], ["O", 0.2983, 0.5948, 0.6353], ["O", 0.7981, 0.3888, 0.657], ["O", 0.9318, 0.3317, 0.8115], ["O", 0.2429, 0.5397, 0.8809], ["N", 0.3988, 0.4582, 0.8255], ["N", 0.9028, 0.922, 0.5347], ["Si", 0.3616, 0.9304, 0.5915], ["Si", 0.5943, 0.6327, 0.5064], ["O", 0.1033, 0.8624, 0.5697], ["Si", 0.6067, 0.1695, 0.664], ["N", 0.5961, 0.5523, 0.6776], ["O", 0.6041, 0.0831, 0.8459], ["O", 0.788, 0.4827, 0.8547], ["O", 0.1005, 0.3923, 0.5363], ["O", 0.1136, 0.9688, 0.6743], ["Si", 0.2803, 0.2246, 0.8726], ["O", 0.5249, 0.3032, 0.9543], ["O", 0.415, 0.6848, 0.8603], ["Si", 0.2572, 0.9529, 0.6829], ["O", 0.2041, 0.3067, 0.8396], ["O", 0.3684, 0.4648, 0.697], ["O", 0.5519, 0.7834, 0.9583], ["O", 0.4735, 0.1036, 0.7761], ["O", 0.332, 0.3802, 0.5301], ["N", 0.6765, 0.8006, 0.6828], ["O", 0.4602, 0.4931, 0.9086], ["O", 0.7643, 0.7261, 0.9387], ["O", 0.53, 0.4482, 0.751], ["O", 0.2862, 0.3377, 0.7641], ["O", 0.753, 0.1561, 0.6693], ["O", 0.9284, 0.8305, 0.6897], ["Si", 0.0523, 0.9059, 0.5265], ["Si", 0.0148, 0.8785, 0.654], ["O", 0.1071, 0.1151, 0.4333], ["Si", 0.3923, 0.6607, 0.6036], ["O", 0.7406, 0.9629, 0.7268], ["Si", 0.3881, 0.7917, 0.7424], ["O", 0.5655, 0.1399, 0.5371], ["O", 0.6355, 0.635, 0.4538], ["O", 0.7472, 0.4391, 0.9592], ["Si", 0.3862, 0.5448, 0.8691], ["Si", 0.5861, 0.8086, 0.5758], ["O", 0.9763, 0.7779, 0.9643], ["N", 0.661, 0.2518, 0.4715], ["N", 0.8178, 0.5152, 0.7712], ["Si", 0.1784, 0.5154, 0.6225], ["O", 0.5549, 0.7583, 0.5283], ["Si", 0.7511, 0.5622, 0.8141], ["Si", 0.8039, 0.8352, 0.7136], ["O", 0.3163, 0.0008, 0.5503], ["O", 0.9409, 0.7366, 0.8862], ["O", 0.7809, 0.7932, 0.4763], ["O", 0.2856, 0.1685, 0.485], ["O", 0.7521, 0.6297, 0.622], ["O", 0.9291, 0.9585, 0.4549], ["Si", 0.1394, 0.5675, 0.8468], ["N", 0.5904, 0.3004, 0.8115], ["O", 0.3042, 0.0444, 0.7181], ["Si", 0.6164, 0.123, 0.4904], ["Si", 0.8977, 0.3752, 0.6137], ["O", 0.5302, 0.8621, 0.8295], ["O", 0.8737, 0.3913, 0.4517], ["N", 0.5331, 0.714, 0.6148], ["Si", 0.8328, 0.8134, 0.8046], ["Si", 0.6411, 0.6805, 0.6516], ["N", 0.1177, 0.6017, 0.5807], ["O", 0.4154, 0.5708, 0.5649], ["Si", 0.4859, 0.5342, 0.715], ["O", 0.6051, 0.5567, 0.8151], ["O", 0.6631, 0.9058, 0.8951], ["Si", 0.8291, 0.9338, 0.581], ["N", 0.4797, 0.5401, 0.4881], ["Si", 0.1585, 0.7491, 0.5936], ["O", 0.177, 0.5142, 0.8021], ["Si", 0.8817, 0.4168, 0.9411], ["Si", 0.8372, 0.2591, 0.6889], ["Si", 0.4073, 0.383, 0.9379], ["O", 0.4188, 0.2382, 0.7106], ["O", 0.3238, 0.9009, 0.8669], ["O", 0.1114, 0.031, 0.5128], ["O", 0.3976, 0.1803, 0.8471], ["O", 0.7302, 0.8243, 0.5798], ["Si", 0.0377, 0.8064, 0.858], ["O", 0.5098, 0.047, 0.4668], ["Si", 0.0725, 0.3668, 0.6919], ["Si", 0.1482, 0.6788, 0.4754], ["O", 0.2085, 0.1942, 0.5612], ["Si", 0.9051, 0.6938, 0.9308], ["O", 0.9355, 0.5543, 0.9397], ["O", 0.1364, 0.7117, 0.8424], ["O", 0.1401, 0.6268, 0.991], ["O", 0.3401, 0.7991, 0.7896], ["Si", 0.2197, 0.3355, 0.5588], ["N", 0.5165, 0.9409, 0.5847], ["O", 0.6288, 0.1166, 0.9882], ["O", 0.7524, 0.9279, 0.8176], ["O", 0.4408, 0.6617, 0.7315], ["N", 0.3117, 0.2899, 0.9169], ["O", 0.7795, 0.7, 0.8285], ["O", 0.9011, 0.3404, 0.8991], ["Si", 0.5184, 0.1734, 0.8194], ["O", 0.0956, 0.7648, 0.6386], ["O", 0.3217, 0.9765, 0.6376], ["N", 0.5441, 0.0591, 0.6932], ["O", 0.0923, 0.8029, 0.4938], ["Si", 0.6368, 0.9448, 0.8467], ["O", 0.3612, 0.8751, 0.4433], ["O", 0.0196, 0.4051, 0.7363], ["Si", 0.3209, 0.34, 0.7163], ["Si", 0.7402, 0.533, 0.5824], ["O", 0.6359, 0.4423, 0.6026], ["N", 0.9839, 0.2595, 0.6257], ["Si", 0.5968, 0.0728, 0.5795], ["O", 0.7418, 0.0506, 0.5829], ["O", 0.9232, 0.9317, 0.619], ["Si", 0.5351, 0.4347, 0.8013], ["Si", 0.4344, 0.105, 0.7284], ["O", 0.1115, 0.1397, 0.9823], ["O", 0.9582, 0.3372, 0.9744], ["Si", 0.2352, 0.0974, 0.5254], ["Si", 0.6088, 0.9272, 0.7079], ["O", 0.6919, 0.5774, 0.5372], ["Si", 0.3626, 0.5205, 0.5216], ["O", 0.0963, 0.9044, 0.8878]]}, "structure_after_r2scan": {"lattice_angstrom": [[11.106, 0.0, 0.0], [0.0, 11.106, 0.0], [0.0, 0.0, 32.374]], "sites_fractional": [["Si", 0.0074, 0.0162, 0.4173], ["Ge", 0.2335, 0.205, 0.4332], ["Si", 0.9729, 0.4823, 0.4412], ["Ge", 0.2531, 0.7622, 0.4189], ["Si", 0.462, 0.9639, 0.4278], ["Ge", 0.7556, 0.282, 0.4294], ["Si", 0.5208, 0.5309, 0.4341], ["Ge", 0.7378, 0.7434, 0.4249], ["Si", 0.1193, 0.375, 0.3962], ["Ge", 0.3814, 0.1205, 0.3857], ["Si", 0.1197, 0.8782, 0.3786], ["Ge", 0.3842, 0.6235, 0.3852], ["Si", 0.6202, 0.3904, 0.3876], ["Ge", 0.867, 0.1386, 0.384], ["Si", 0.6117, 0.8738, 0.3852], ["Ge", 0.8866, 0.6198, 0.3893], ["Si", 0.0059, 0.2554, 0.3449], ["Ge", 0.2499, 0.0046, 0.3408], ["Si", 0.9993, 0.7458, 0.3421], ["Ge", 0.2438, 0.4934, 0.3468], ["Si", 0.5044, 0.2543, 0.345], ["Ge", 0.7433, 0.0014, 0.3438], ["Si", 0.5029, 0.7473, 0.3413], ["Ge", 0.7483, 0.506, 0.3435], ["Si", 0.1223, 0.125, 0.3002], ["Ge", 0.3778, 0.375, 0.3002], ["Si", 0.1223, 0.625, 0.3002], ["Ge", 0.3778, 0.875, 0.3002], ["Si", 0.6223, 0.125, 0.3002], ["Ge", 0.8778, 0.375, 0.3002], ["Si", 0.6223, 0.625, 0.3002], ["Ge", 0.8778, 0.875, 0.3002], ["Si", 0.0027, 0.0, 0.2573], ["Ge", 0.2472, 0.25, 0.2573], ["Si", 0.0027, 0.5, 0.2573], ["Ge", 0.2472, 0.75, 0.2573], ["Si", 0.5027, 0.0, 0.2573], ["Ge", 0.7472, 0.25, 0.2573], ["Si", 0.5027, 0.5, 0.2573], ["Ge", 0.7472, 0.75, 0.2573], ["Si", 0.1223, 0.375, 0.2144], ["Ge", 0.3778, 0.125, 0.2144], ["Si", 0.1223, 0.875, 0.2144], ["Ge", 0.3778, 0.625, 0.2144], ["Si", 0.6223, 0.375, 0.2144], ["Ge", 0.8778, 0.125, 0.2144], ["Si", 0.6223, 0.875, 0.2144], ["Ge", 0.8778, 0.625, 0.2144], ["Si", 0.0027, 0.25, 0.1715], ["Ge", 0.2472, 0.0, 0.1715], ["Si", 0.0027, 0.75, 0.1715], ["Ge", 0.2472, 0.5, 0.1715], ["Si", 0.5027, 0.25, 0.1715], ["Ge", 0.7472, 0.0, 0.1715], ["Si", 0.5027, 0.75, 0.1715], ["Ge", 0.7472, 0.5, 0.1715], ["Si", 0.1223, 0.125, 0.1286], ["Ge", 0.3778, 0.375, 0.1286], ["Si", 0.1223, 0.625, 0.1286], ["Ge", 0.3778, 0.875, 0.1286], ["Si", 0.6223, 0.125, 0.1286], ["Ge", 0.8778, 0.375, 0.1286], ["Si", 0.6223, 0.625, 0.1286], ["Ge", 0.8778, 0.875, 0.1286], ["Si", 0.0007, 0.9998, 0.0846], ["Ge", 0.2571, 0.2413, 0.0857], ["Si", 0.9987, 0.4993, 0.0874], ["Ge", 0.2513, 0.7522, 0.0839], ["Si", 0.4975, 0.9997, 0.0837], ["Ge", 0.7542, 0.2431, 0.0852], ["Si", 0.5026, 0.4975, 0.0868], ["Ge", 0.7542, 0.746, 0.0873], ["Si", 0.1189, 0.3653, 0.0504], ["Ge", 0.3823, 0.1278, 0.0346], ["Si", 0.1258, 0.8809, 0.0418], ["Ge", 0.3904, 0.6265, 0.0408], ["Si", 0.6251, 0.3717, 0.0467], ["Ge", 0.875, 0.1145, 0.0376], ["Si", 0.6247, 0.8667, 0.0467], ["Ge", 0.8774, 0.6199, 0.0421], ["Si", 0.0212, 0.2387, 0.0027], ["Ge", 0.2212, 0.0242, 0.9923], ["Si", 0.0343, 0.7244, 0.006], ["Ge", 0.2285, 0.5003, 0.0083], ["Si", 0.5423, 0.2359, 0.9986], ["Ge", 0.7225, 0.9933, 0.9954], ["Si", 0.5573, 0.7091, 0.0021], ["Ge", 0.707, 0.5262, 0.0038], ["O", 0.5841, 0.3059, 0.6699], ["Si", 0.893, 0.3862, 0.7637], ["O", 0.1931, 0.1042, 0.8788], ["Si", 0.6738, 0.8448, 0.9384], ["Si", 0.2158, 0.9688, 0.8937], ["Si", 0.1008, 0.5272, 0.5298], ["O", 0.089, 0.481, 0.6591], ["N", 0.2344, 0.5825, 0.5058], ["N", 0.3095, 0.4432, 0.9676], ["O", 0.2941, 0.8185, 0.702], ["O", 0.5052, 0.8747, 0.7357], ["N", 0.9777, 0.2571, 0.6695], ["N", 0.3115, 0.7758, 0.5866], ["O", 0.1995, 0.2967, 0.691], ["O", 0.7405, 0.0374, 0.4866], ["Si", 0.2605, 0.3993, 0.806], ["O", 0.0104, 0.507, 0.8582], ["N", 0.0252, 0.5675, 0.4821], ["Si", 0.6427, 0.422, 0.6495], ["O", 0.8265, 0.769, 0.7548], ["O", 0.2317, 0.3831, 0.6032], ["O", 0.5632, 0.1541, 0.6135], ["N", 0.8689, 0.4546, 0.5725], ["Si", 0.83, 0.9267, 0.4869], ["Si", 0.3886, 0.8116, 0.8342], ["O", 0.8205, 0.2827, 0.7347], ["Si", 0.9065, 0.4061, 0.8526], ["O", 0.961, 0.853, 0.8162], ["O", 0.2533, 0.963, 0.9427], ["O", 0.3008, 0.588, 0.633], ["O", 0.7937, 0.3824, 0.6546], ["O", 0.9282, 0.3299, 0.8099], ["O", 0.2383, 0.5367, 0.8786], ["N", 0.3936, 0.4575, 0.8233], ["N", 0.9038, 0.9152, 0.5322], ["Si", 0.3635, 0.9228, 0.5888], ["Si", 0.5919, 0.625, 0.5046], ["O", 0.1036, 0.8551, 0.5681], ["Si", 0.6066, 0.1634, 0.6607], ["N", 0.5925, 0.5458, 0.675], ["O", 0.6002, 0.0823, 0.8449], ["O", 0.7814, 0.4779, 0.8525], ["O", 0.1007, 0.3832, 0.5353], ["O", 0.1143, 0.9632, 0.6713], ["Si", 0.2767, 0.2185, 0.8684], ["O", 0.5203, 0.3224, 0.9594], ["O", 0.4067, 0.6854, 0.8577], ["Si", 0.2582, 0.9472, 0.6799], ["O", 0.1986, 0.3072, 0.8386], ["O", 0.3648, 0.459, 0.6959], ["O", 0.5497, 0.7836, 0.9576], ["O", 0.4813, 0.0966, 0.7727], ["O", 0.3321, 0.371, 0.5287], ["N", 0.6778, 0.7942, 0.6799], ["O", 0.4607, 0.4928, 0.9049], ["O", 0.7637, 0.7297, 0.9402], ["O", 0.5287, 0.4421, 0.7488], ["O", 0.2827, 0.3341, 0.7632], ["O", 0.7529, 0.1521, 0.6667], ["O", 0.9309, 0.8233, 0.6883], ["Si", 0.0538, 0.8986, 0.5247], ["Si", 0.0164, 0.8701, 0.6521], ["O", 0.1042, 0.1117, 0.4335], ["Si", 0.3937, 0.6537, 0.6008], ["O", 0.7418, 0.9588, 0.7231], ["Si", 0.3879, 0.7874, 0.7398], ["O", 0.5731, 0.136, 0.5344], ["O", 0.6342, 0.6307, 0.4519], ["O", 0.7489, 0.437, 0.9593], ["Si", 0.3813, 0.5455, 0.8666], ["Si", 0.5868, 0.8012, 0.5731], ["O", 0.9794, 0.7771, 0.9632], ["N", 0.6368, 0.2464, 0.4626], ["N", 0.8104, 0.5087, 0.769], ["Si", 0.1804, 0.5089, 0.621], ["O", 0.5526, 0.7507, 0.526], ["Si", 0.7458, 0.559, 0.8123], ["Si", 0.8042, 0.8297, 0.7109], ["O", 0.3183, 0.9932, 0.5476], ["O", 0.9323, 0.7382, 0.8853], ["O", 0.766, 0.8001, 0.475], ["O", 0.2879, 0.1601, 0.4833], ["O", 0.7515, 0.6202, 0.6197], ["O", 0.9347, 0.9425, 0.4523], ["Si", 0.1338, 0.5676, 0.8452], ["N", 0.5812, 0.3004, 0.8121], ["O", 0.3054, 0.0386, 0.7154], ["Si", 0.6171, 0.118, 0.4871], ["Si", 0.8917, 0.3652, 0.6105], ["O", 0.5217, 0.8644, 0.8289], ["O", 0.8696, 0.3853, 0.4518], ["N", 0.534, 0.7074, 0.6121], ["Si", 0.8269, 0.8111, 0.8024], ["Si", 0.6407, 0.6735, 0.649], ["N", 0.1198, 0.5937, 0.5789], ["O", 0.4171, 0.5624, 0.5625], ["Si", 0.4834, 0.5289, 0.7129], ["O", 0.6003, 0.5557, 0.8126], ["O", 0.6605, 0.903, 0.8938], ["Si", 0.8304, 0.9239, 0.5787], ["N", 0.4794, 0.531, 0.4858], ["Si", 0.1602, 0.7417, 0.5915], ["O", 0.1713, 0.514, 0.8005], ["Si", 0.8828, 0.4173, 0.9403], ["Si", 0.8343, 0.2561, 0.6867], ["Si", 0.4083, 0.3839, 0.9342], ["O", 0.4183, 0.2339, 0.7102], ["O", 0.3124, 0.9005, 0.8642], ["O", 0.1124, 0.024, 0.511], ["O", 0.3879, 0.1714, 0.8407], ["O", 0.7314, 0.8148, 0.5767], ["Si", 0.0292, 0.8065, 0.8569], ["O", 0.518, 0.0229, 0.4683], ["Si", 0.0724, 0.3635, 0.6906], ["Si", 0.1479, 0.6702, 0.4744], ["O", 0.2094, 0.1856, 0.56], ["Si", 0.9032, 0.6954, 0.9306], ["O", 0.9341, 0.5554, 0.9384], ["O", 0.1293, 0.7119, 0.8419], ["O", 0.136, 0.6266, 0.9944], ["O", 0.3365, 0.7988, 0.7866], ["Si", 0.2203, 0.3269, 0.5578], ["N", 0.5186, 0.9345, 0.582], ["O", 0.6253, 0.1222, 0.9857], ["O", 0.7433, 0.9231, 0.8153], ["O", 0.4397, 0.656, 0.7302], ["N", 0.3302, 0.2762, 0.9122], ["O", 0.7784, 0.6953, 0.8263], ["O", 0.8995, 0.341, 0.898], ["Si", 0.5152, 0.1674, 0.8163], ["O", 0.098, 0.7573, 0.6367], ["O", 0.3226, 0.9703, 0.6347], ["N", 0.5436, 0.053, 0.6897], ["O", 0.0956, 0.7956, 0.4924], ["Si", 0.6314, 0.9428, 0.8458], ["O", 0.3566, 0.8711, 0.442], ["O", 0.0165, 0.402, 0.7347], ["Si", 0.3187, 0.3341, 0.7154], ["Si", 0.7386, 0.5248, 0.5799], ["O", 0.6331, 0.4347, 0.5997], ["N", 0.9863, 0.2587, 0.6243], ["Si", 0.5994, 0.0657, 0.5765], ["O", 0.7438, 0.0411, 0.5807], ["O", 0.9231, 0.9212, 0.617], ["Si", 0.5296, 0.4344, 0.799], ["Si", 0.4357, 0.0986, 0.7255], ["O", 0.114, 0.1434, 0.9819], ["O", 0.9623, 0.3385, 0.9728], ["Si", 0.2361, 0.0899, 0.5238], ["Si", 0.6096, 0.9213, 0.7047], ["O", 0.6914, 0.5703, 0.5347], ["Si", 0.3633, 0.5109, 0.5197], ["O", 0.0867, 0.9062, 0.8864]]}, "definitions": "The barrier for holes is the channel's valence edge less the insulator's, and that for electrons is the insulator's conduction edge less the channel's. By our own rule, the glass's valence edge passes over one filled level for every 20 anions, which in oxides usually puts it 0.2 to 0.7 eV under the highest, and with nitrogen can put it further. Its conduction edge passes over up to as many empty levels that are spread over fewer than ten atoms.", "notes_on_the_results": {"why_null": "Most of this design's stacks have no gap, so charge can cross their interfaces and pin the line-up. The mean barriers are left null, as are those of each stack with no gap."}, "run_times": ["r²SCAN and HSE06 on the channel's crystal in our DFT code (8 atoms): 40 s on 16 vCPUs (AMD EPYC).", "melt, quench and vibrations of the glass with PET-MAD, 6 runs (121 atoms): 1,526 to 1,768 s each on 4 vCPUs (Intel Xeon).", "r²SCAN relaxation of the glass in our DFT code, 6 runs (121 atoms): 119 to 493 s each on 16 vCPUs (AMD EPYC, Intel Xeon).", "levels of the glass in our DFT code, once with HSE06 and twice with dielectric-dependent PBE0, 6 runs (121 atoms): 172 to 542 s each on 16 vCPUs (AMD EPYC, Intel Xeon).", "melt and quench of the insulator on the channel with PET-MAD, 10 runs (241 atoms): 733 to 1,378 s each on 16 vCPUs (AMD EPYC, Intel Xeon).", "r²SCAN relaxation of the stack in our DFT code, 10 runs (241 atoms): 123 to 526 s each on 16 vCPUs (AMD EPYC, Intel Xeon)."]}